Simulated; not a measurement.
{"property": "binding of a point defect to a dislocation", "host": "GaP", "host_structure": "zinc-blende", "dislocation": "perfect 60° dislocation", "burgers_vector": "1/2⟨110⟩, 3.86 Å long", "line": "⟨110⟩", "glide_plane": "{111}", "core": "P core", "form": "glide set, with a 5/7 ring and a single period (rings as seen along the line)", "defect": "Mn in place of Ga", "series": ["Substitutes for Ga, and its vacancy, at the perfect 60° dislocation (P core) in GaP, by defect", "Mn in place of Ga at the dislocations of GaP, by dislocation"], "definition": "The defect's energy in the perfect crystal less that at its best place found at the core, each over the same cell without it, so that a positive value means attraction. The defect is defined by the atoms added and removed, and may take any shape. The main value has the Fermi level at the middle of each method's own gap, and on each side the charge that HSE06 makes stable there, among those found. The cores' own bands keep their filling.", "cell": "A periodic cell of 576 atoms, 15.4 Å long along the line, has two straight dislocations of opposite sign. Each lies 19 Å from the nearest other, and the cell was strained to cancel its mean stress, except along the line. They were begun undissociated, and the cell is too small for widely split partials. The two cores are chemically unlike, and can carry opposite charges, which shifts each one's electrostatic potential. One dislocation takes the defect.", "method": "Plane-wave PAW DFT in our DFT code, at 0 K, with no vibrations or spin–orbit coupling. Every run has a cutoff of 330 eV (the middle of its fade, and below the program's default for many elements) and Gaussian smearing of 0.01 eV. r²SCAN relaxed the structures, at its own lattice. The values in HSE06 and a dielectric-dependent r²SCAN hybrid (10.7% exact exchange, which is 1/ε∞ in r²SCAN) are single points on those. Each supercell's energy follows our DFT code's search for lower electronic states, magnetic ones included. The reference is a perfect supercell of 576 atoms with the same length along the line. Forces are under 0.02 eV/Å, at the k-point (¼, ¼, ¼). Charged cells have Kumagai and Oba's correction, with r²SCAN's static permittivity (a mean of 11.4), and the two cells are aligned by the potential at the atoms farthest from the cores. A charge counts only where our own test finds its carriers bound to the defect, and not spread through the cell or along a core. A carrier that only a hybrid's own relaxation would trap is missed.", "search": "At the core the learned potential PET-OMat made 57 relaxations, from unlike sites and from random leaps. At each charge of the main search another learned potential relaxed 37 starts. DFT relaxed 25 structures: the lowest of those and some sites picked for their strain or bonding, and at other charges its own lowest and some with a bond opened. The perfect crystal was searched likewise, with 6 in DFT.", "known_errors": "This kind of calculation missed its small check against measurements. In Si, r²SCAN binds neutral O 44% and neutral B 90% more strongly than measured, and neutral Au 53% more weakly, though measurements average over sites. A weaker check of sites, mostly against images of nitride alloys, passed with 9 of 10: in eight cases in GaN, AlN and diamond (four from one experiment) r²SCAN puts the solute on the observed side of the core, as its size alone would, and in GaN it picks the dislocation that gathers more Al, but not the one that gathers more Mg. Binding energies in other hosts, and the charge levels, are unchecked. In 15 repeats, a cell with 1.8 times the atoms changed r²SCAN's binding by 0.025 eV (3%) on average, and by up to 0.08 eV (20%) for a charged dopant in GaAs. In 5, a longer line changed it by 0.016 eV (1%) on average. In 29 random cases, two searches from different seeds, one twice as wide and neither with exchanges of atoms, gave main values within 0.05 eV in 25. For a vacancy and an interstitial in SiC they differed by 0.6 and 0.7 eV (19 and 66%). In 6 cases the energy at some charge differed by over 0.1 eV, so the other charges and the levels are less sure. On 67 bindings in 14 semiconductors, r²SCAN in VASP differed by 0.024 eV (2%) on average, and at most by 0.18 eV (43%), for Cu in InP. That leaves out five in which VASP ended in another spin state, and those in which it gave no value. In 58 tests of r²SCAN, PBEsol and RPBE on small cells, these settings gave forces within 0.5% of those at 600 eV with the default cores.", "doubts": ["A charged defect's binding here includes the electrostatic potential of a charged line, which depends on the distance to the other core, and in a real crystal on its screening."], "charge": {"at_the_core": -1, "in_the_perfect_crystal": -1}, "binding_energy_eV": {"r²SCAN": 0.53, "HSE06": 0.59, "dielectric-dependent r²SCAN hybrid": 0.6}, "agreement": "All find attraction. They span 0.07 eV, or 12% of their mean size.", "by_charge": {"+2": {"r²SCAN at the core": "4 P at 2.32–2.51 Å, 4.0 μB, but not stable while the clean core is neutral, so the core itself may hold these carriers", "r²SCAN in the perfect crystal": "4 P at 2.36 Å, 2.0 μB, and metastable, as freeing carriers to a band gains 0.14 eV"}, "+1": {"r²SCAN at the core": "4 P at 2.45–2.55 Å, 5.0 μB", "r²SCAN in the perfect crystal": "4 P at 2.36–2.37 Å, 3.0 μB", "binding_eV": {"r²SCAN": 1.66, "HSE06": 2.4}}, "0": {"r²SCAN at the core": "5 P at 2.32–2.57 Å, 4.0 μB", "r²SCAN in the perfect crystal": "4 P at 2.38 Å, 4.0 μB", "binding_eV": {"r²SCAN": 1.17, "HSE06": 1.25}}, "−1": {"r²SCAN at the core": "4 P at 2.45–2.54 Å, 5.0 μB", "r²SCAN in the perfect crystal": "4 P at 2.40 Å, 5.0 μB", "binding_eV": {"r²SCAN": 0.53, "HSE06": 0.59}}, "−2": {"r²SCAN at the core": "leaves electrons in a band", "r²SCAN in the perfect crystal": "leaves electrons in a band"}}, "charge_levels": {"about": "Transitions between the charges that count, in eV above the perfect crystal's valence edge, so with no shallow, hydrogen-like ones. HSE06 has only the charges that r²SCAN makes stable, or nearly so, in or near its gap, at the core or in the crystal. The core's are given only within the window in which the clean core stays neutral, as judged by the clean array's bands and by opening or forming a bond to trap two carriers, with like trials of one. Here it's narrowed by a deeper trap, which separate runs found by relaxing a guest's charged form without the guest.", "r²SCAN": {"crystal's_gap": 1.85, "in_the_perfect_crystal": {"+1/0": 0.01, "0/−1": 0.26}, "window": [0.46, 1.11], "at_the_core": {"+1/0": 0.5, "0/−1": 0.9}, "binding_eV_with_the_Fermi_level_at_the_window's_ends": [1.01, 0.53]}, "HSE06": {"crystal's_gap": 2.23, "in_the_perfect_crystal": {"0/−1": 0.23}, "window": [0.76, 1.51], "at_the_core": {"+1/−1": 1.01}, "binding_eV_with_the_Fermi_level_at_the_window's_ends": [1.09, 0.59]}}, "by_place": {"about": "r²SCAN's binding at each unlike place that it relaxed, with the charge 0 there and in the perfect crystal. It leaves out 2 where the defect didn't hold that charge or the other dislocation changed, which may be lower.", "columns": ["x from the core's middle (Å)", "y", "the clean site's volume (% over the crystal's)", "nearest atoms", "binding (eV)"], "rows": [[-1.6, 0.6, -1.5, "5 P at 2.32–2.57 Å", 1.17], [1.0, 3.7, 10.9, "4 P at 2.44–2.55 Å", 0.79], [2.8, 0.7, 1.0, "4 P at 2.33–2.44 Å", 0.71], [-7.9, 10.3, 0.2, "4 P at 2.38 Å", 0.1, "between the dislocations"]]}, "structures_in_r²SCAN": {"about": "Of the main states. Atoms are given in Å from the guest, with z along the line, and at the core y normal to {111}. The crystal's nearest neighbours are 2.36 Å apart. A Löwdin charge depends on its basis, and suits only a comparison of the two places.", "clean_core": {"period_ang": 3.86, "in_7.71_ang_of_line": {"rings_of_3_4_5_or_7_atoms": {"5": 2, "7": 6}, "atoms_without_their_four_usual_neighbours": {"P bonded to 2 Ga and 1 P": 2, "P bonded to 3 Ga and 1 P": 2}}, "shortest_and_longest_bonds_ang": {"Ga–P": [2.29, 2.52], "P–P": [2.21, 2.21]}, "least_and_greatest_bond_angle_deg": [85, 137]}, "at_the_core": {"ang_from_the_core's_middle": 3.8, "side": "away from the extra half-plane (stretched)", "clean_site's_Voronoi_volume_percent_over_the_crystal's": 10.9, "clean_site's_neighbours": {"P": 4}, "electron's_potential_energy_at_the_clean_site_over_the_far_atoms'_eV": -0.19, "nearest_atoms": "4 P at 2.45–2.54 Å", "ang_off_its_site": 0.09, "host_atoms_that_moved_over_0.3_bonds": 0, "Lowdin_charge_e": 1.11, "moment_added_to_the_cell_muB": 5.0, "guest's_Hirshfeld_moment_muB": 4.43, "charge_correction_eV": 0.06, "atoms": ["Mn 0.00 0.00 0.00", "P 1.36 -0.67 -1.92", "P 1.39 -0.69 1.95", "P 0.04 2.52 -0.06", "P -2.45 -0.68 -0.18", "Ga 0.12 0.03 3.80", "Ga 0.11 0.03 -3.86", "Ga -3.51 0.18 1.74", "Ga 1.78 -3.01 -1.83", "Ga -1.08 3.36 1.83", "Ga 3.56 0.21 -1.84", "Ga -1.08 3.36 -1.98", "P -0.18 -3.93 -1.01", "Ga 2.26 3.39 0.01", "Ga 1.81 -3.02 2.08", "Ga -3.52 0.18 -2.09", "Ga 3.58 0.21 2.05"]}, "in_the_perfect_crystal": {"nearest_atoms": "4 P at 2.40 Å", "ang_off_its_site": 0.0, "host_atoms_that_moved_over_0.3_bonds": 0, "Lowdin_charge_e": 1.06, "moment_added_to_the_cell_muB": 5.0, "guest's_Hirshfeld_moment_muB": 4.25, "charge_correction_eV": 0.06, "atoms": ["Mn 0.00 0.00 0.00", "P 1.13 -0.80 -1.95", "P 1.13 -0.80 1.95", "P 0.00 2.40 0.00", "P -2.26 -0.80 0.00", "Ga 0.02 -0.02 -3.85", "Ga 0.02 -0.02 3.85", "Ga -3.35 -0.02 -1.91", "Ga -1.10 3.16 -1.91", "Ga -3.34 -0.02 1.91", "Ga -1.10 3.16 1.91", "Ga 2.21 3.16 0.00", "Ga -2.24 -3.13 0.00", "Ga 3.33 -0.02 -1.94", "Ga 1.13 -3.13 -1.94", "Ga 3.33 -0.02 1.94", "Ga 1.13 -3.13 1.94"]}}, "run_times": ["r²SCAN relaxation of the host alone in the dipole's cell, with a search for lower electronic states, in our DFT code (576 atoms): 45 s on one H100.", "a search of a defect's sites and shapes, with the learned potential PET-OMat, 2 runs (576 atoms): 99 to 174 s each on 16 vCPUs (Intel Xeon).", "r²SCAN relaxation of the defect in the dipole's cell, with a search for lower electronic states, in our DFT code, 25 runs (576 atoms): 76 to 164 s each on one H100.", "relaxations with a learned potential, and not DFT, 10 runs (576 atoms): 4 to 10 s each on one shared H100.", "r²SCAN relaxation of the host after the guest has left, in the dipole's cell, with a search for lower electronic states, in our DFT code, 7 runs (576 atoms): 44 to 79 s each on one H100.", "HSE06 single point of the defect in the dipole's cell, with a search for lower electronic states, in our DFT code, 4 runs (576 atoms): 175 to 202 s each on one H100.", "HSE06 single point of the host alone in the dipole's cell, with a search for lower electronic states, in our DFT code (576 atoms): 85 s on one H100.", "r²SCAN relaxation of carriers that the clean core traps, in the dipole's cell, with a search for lower electronic states, in our DFT code, 8 runs (576 atoms): 46 to 149 s each on one H100.", "HSE06 single point of carriers that the clean core traps, in the dipole's cell, with a search for lower electronic states, in our DFT code, 2 runs (576 atoms): 87 to 97 s each on one H100.", "dielectric-dependent r²SCAN hybrid single point of the defect in the dipole's cell, with a search for lower electronic states, in our DFT code (576 atoms): 203 s on one H100.", "dielectric-dependent r²SCAN hybrid single point of the host alone in the dipole's cell, with a search for lower electronic states, in our DFT code (576 atoms): 116 s on one H100.", "r²SCAN relaxation of the host alone in the perfect supercell, with a search for lower electronic states, in our DFT code (576 atoms): 35 s on one H200.", "r²SCAN relaxation of the defect in the perfect supercell, with a search for lower electronic states, in our DFT code, 2 runs (576 atoms): 87 to 110 s each on one H100.", "r²SCAN relaxation of the defect in the perfect supercell, with a search for lower electronic states, in our DFT code, 4 runs (576 atoms): 66 to 100 s each on one H200.", "HSE06 single point of the defect in the perfect supercell, with a search for lower electronic states, in our DFT code, 4 runs (576 atoms): 196 to 309 s each on one H200.", "HSE06 single point of the host alone in the perfect supercell, with a search for lower electronic states, in our DFT code (576 atoms): 79 s on one H200.", "dielectric-dependent r²SCAN hybrid single point of the defect in the perfect supercell, with a search for lower electronic states, in our DFT code (576 atoms): 192 s on one H200.", "dielectric-dependent r²SCAN hybrid single point of the host alone in the perfect supercell, with a search for lower electronic states, in our DFT code (576 atoms): 112 s on one H200."]}